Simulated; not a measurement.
{"formula": "Mg2Al2S5", "space_group": "P-3m1", "property": "band gap", "method": {"name": "HSE06, without phonons or spin–orbit coupling, but for the values that name the coupling", "program": "dft", "known_error": "In our tests on 150 semiconductors to which it gave 1 to 4 eV, HSE06 missed the measured gap by 0.3 eV on average, and was up to about 1 eV too narrow in ionic ones."}, "values": {"band_gap_eV": 2.93, "gap_type": "indirect", "valence_top_at": "Γ", "conduction_bottom_at": "L", "least_direct_gap_eV": 3.2, "least_direct_gap_at": "Γ", "band_gap_with_spin_orbit_eV": 2.9}, "structure": {"cell": {"a": 3.683, "c": 15.205}, "sites": [["Mg", "2d", "1/3", "2/3", 0.0992], ["Al", "2d", "1/3", "2/3", 0.6692], ["S", "1a", 0, 0, 0], ["S", "2d", "1/3", "2/3", 0.3934], ["S", "2d", "1/3", "2/3", 0.811]], "relaxed_in": "r²SCAN+rVV10", "starting_structure": "a calculated one, made by putting other elements into a structure from the Materials Project or the Crystallography Open Database and relaxing it with the learned potential PET-OMat"}, "ground_state": {"method": "r²SCAN+rVV10", "program": "dft", "energy_above_hull_meV_per_atom": 29, "band_gap_eV": 2.43, "magnetic_order": "none"}, "notes_on_the_results": {"notes": ["The gap with spin–orbit coupling is HSE06's, less the 0.03 eV that the coupling takes from the gap in r²SCAN on this structure."]}, "run_times": {"this_property": ["HSE06 single point with band energies (9 atoms, 72 k-points, bands at 1 k-point): 12 s on 16 vCPUs (AMD EPYC).", "r²SCAN single point, 2 runs (9 atoms): 6 s (300 k-points) and 8 s (72 k-points) on 4 vCPUs (AMD EPYC).", "r²SCAN single point with band energies, 2 runs (9 atoms, 72 k-points): 7 s (bands at 26 k-points) and 11 s (bands at 74 k-points) on 4 vCPUs (AMD EPYC).", "r²SCAN+SOC single point with band energies (9 atoms, 72 k-points, with a search for the band edges over many further k-points): 6 s on 16 vCPUs (AMD EPYC).", "Together these used 6.9 vCPU-minutes.", "Of these, the runs added for a study of the band edges with spin–orbit coupling (methods run: r²SCAN, r²SCAN+SOC) used 3.7 vCPU-minutes.", "A calculation may also rest on runs that weren't added for it."]}}